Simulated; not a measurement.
{"material": "amorphous SiO₂/largely crystalline HfO₂ with an oxide layer of 75% Sr and 25% V", "family": "dipole layers between amorphous silica and largely crystalline hafnia", "design": {"dopant": "V", "codopant": "Sr", "share": 75}, "added_cations_1e14_per_cm2": {"Sr": 5.44, "V": 1.81}, "method": "Learned potentials made this structure. NEP89 quenched the two films, and PET-MAD relaxed them, and then, with every mass set to 25 u, melted the middle of the stack at 5000 K, held it at 3200 K for 4.5 ps, cooled it to 1400 K in 9 ps and then to 100 K, and relaxed it. r²SCAN at 500 eV (PAW, Γ point, dipole correction) then relaxed it for up to 12 steps, towards 0.12 eV/Å. Atoms tagged 0 stayed where the potentials put them, and those tagged 2 moved as one body. The undoped stacks' and crystalline oxides' values were calculated beforehand in the DFT code, with the same PAW files. A threshold shift is the vacuum step of a blank, which is the same stack with a layer of HfO₂, less this stack's.", "check_against_measurements": "This method missed its check: for six elements, differences between mean shifts were 0.32 V off, where 0.25 was allowed and predicting no change gives 0.44. That supports a large change's direction, and not its size. The other quantities are unchecked. Measured with Sr alone, in other stacks: the most negative of five caps of unknown dose (Kirsch et al., Applied Physics Letters, 2008), whose shifts were 0.25 to 0.6 V in size (Sivasubramani et al., VLSI Symposium 2007). No measured shift was compared for V.", "limits": "There is no silicon channel, gate metal or fixed charge, and the layer was put at the interface by hand. The potentials have no explicit long-range electrostatics. PET-MAD's energies favour large dipoles more than r²SCAN's do, so it probably exaggerates differences between layers. The slab's free faces can set its gap. The melt's height is fixed by an assumed volume for each oxide, which the added thickness mostly repeats.", "note": "This is one small glass. Its step scatters from glass to glass by 0.6 to 1.2 V, depending on the layer, so only the mean of many is a prediction. A state's shares are as the DFT code divides it among the atoms, and another division would give other shares.", "zero_of_the_shifts": "The blank only adds HfO₂ to HfO₂, which should shift nothing, yet its vacuum step lies 0.26 ± 0.05 V from that of the stack with no layer, for an unknown cause. So the zero of these shifts is unsure by about that much, and those from the blank were mostly more negative than the measured ones.", "threshold_shift_of_all_cells_V": {"mean": -0.966, "standard_error": 0.083, "cells": 128, "mean_from_the_stack_with_no_layer": -0.702}, "r2SCAN": {"vacuum_step_hafnia_less_silica_eV": -1.209, "slab_gap_eV": 1.287, "highest_filled_state_shares": {"O": 0.94, "Si": 0.0, "Hf": 0.05, "Sr": 0.0, "V": 0.0}, "lowest_empty_state_shares": {"O": 0.21, "Si": 0.02, "Hf": 0.0, "Sr": 0.01, "V": 0.76}, "threshold_shift_V": -0.435, "largest_force_left_eV_per_angstrom": 0.053, "dopants": {"Sr": {"effective_coordination_number": 5.36, "oxygen_bond_angstrom": 2.499, "share_of_its_oxygens_on_Si": 0.48, "share_of_its_oxygens_on_Hf": 0.52}, "V": {"effective_coordination_number": 4.07, "oxygen_bond_angstrom": 1.741, "share_of_its_oxygens_on_Si": 0.56, "share_of_its_oxygens_on_Hf": 0.11}}, "Si_O_Si_bridges": 41, "oxygens_on_one_Si": 14, "O_O_bonds": 0}, "structure_from_the_learned_potentials": {"cell_angstrom": [10.5, 10.5, 29.0], "elements": "O O O O O O Si Si Si O O O Si O Si Si Si Si O O O O O Si O O O Si O O Si O O O Si O O O Si O O Si O O O O O Si Si O Si O O O O O Si O O Si O Si O Si Si Si O O Si O O O O Hf Hf O Hf Hf O O Hf O O O Hf O O O O O O O Hf O Hf O O O O O Hf Hf O O O Hf Hf Hf O Hf O Hf O O O Hf O Hf O O O O O Hf O O O O O Hf O O Hf O Hf O O O Hf O O Hf Hf O Sr O O O O Sr O O O O Sr O V O Sr Sr V Sr O", "tags": "1100110000001101000110000111010110110110110000010000101110000101010101111222211212222121212221212122212221121111211212122121111222121111111122121111111111111111111", "positions_angstrom": [[0.544, 3.786, 10.517], [6.625, 1.495, 10.906], [2.245, 6.961, 5.887], [9.739, 0.756, 5.1], [0.812, 1.225, 11.047], [7.253, 9.757, 9.812], [4.377, 3.445, 6.668], [8.325, 4.834, 6.448], [2.793, 5.748, 6.815], [3.972, 4.904, 6.036], [1.731, 2.239, 8.738], [9.006, 8.667, 5.428], [4.974, 10.312, 11.963], [6.441, 9.719, 12.316], [6.05, 4.673, 8.676], [7.692, 9.339, 11.325], [5.438, 9.182, 6.504], [8.047, 7.608, 6.225], [8.058, 1.578, 6.871], [2.871, 2.71, 11.269], [3.414, 7.503, 11.055], [2.16, 9.079, 7.637], [0.265, 2.458, 6.677], [9.608, 6.411, 8.459], [4.755, 3.789, 8.228], [7.192, 3.651, 9.446], [3.081, 4.522, 13.24], [10.025, 0.408, 10.47], [3.973, 8.956, 5.829], [10.366, 5.674, 12.336], [6.451, 1.424, 6.748], [4.805, 1.25, 12.705], [3.74, 3.913, 17.979], [10.213, 9.863, 7.307], [0.281, 5.354, 10.863], [9.064, 1.59, 9.809], [1.187, 9.284, 5.23], [5.886, 5.942, 9.57], [3.671, 4.03, 11.838], [9.506, 5.06, 7.561], [9.464, 5.893, 9.974], [3.405, 2.97, 16.638], [5.422, 9.258, 8.147], [1.712, 4.614, 7.287], [3.032, 2.526, 6.554], [6.487, 8.022, 6.098], [5.645, 2.652, 6.036], [3.097, 6.348, 9.87], [9.346, 2.083, 6.01], [3.34, 6.514, 8.127], [2.411, 8.58, 6.101], [6.914, 4.845, 7.295], [8.096, 7.855, 11.667], [8.411, 7.38, 7.834], [0.25, 9.652, 9.685], [9.107, 10.207, 11.632], [1.53, 2.522, 10.346], [0.404, 7.352, 8.23], [8.251, 6.157, 5.511], [1.647, 2.975, 7.309], [6.047, 0.08, 5.945], [3.405, 7.821, 12.7], [5.942, 1.275, 8.281], [7.814, 2.496, 10.362], [10.173, 9.781, 5.686], [5.859, 10.383, 9.2], [8.738, 3.546, 5.527], [4.709, 10.359, 10.367], [0.667, 8.96, 8.251], [7.93, 3.211, 11.847], [2.048, 7.871, 13.636], [3.829, 9.436, 12.74], [3.64, 9.374, 18.167], [2.087, 4.526, 22.368], [9.084, 4.52, 22.374], [0.335, 0.385, 22.076], [0.34, 7.11, 23.469], [7.54, 8.252, 19.733], [2.1, 9.562, 20.179], [7.338, 5.636, 22.089], [1.506, 7.809, 15.833], [7.338, 0.386, 22.083], [5.59, 5.966, 23.9], [0.32, 3.107, 21.885], [3.836, 1.857, 23.469], [9.469, 3.784, 15.998], [2.085, 0.717, 23.886], [1.97, 6.962, 20.099], [5.584, 3.154, 23.853], [0.274, 9.724, 18.297], [2.095, 8.41, 23.832], [3.854, 8.359, 21.881], [0.332, 1.858, 23.468], [3.683, 4.992, 10.55], [3.845, 7.112, 23.468], [9.091, 4.211, 20.247], [9.091, 8.407, 23.846], [5.632, 5.448, 16.145], [2.091, 5.97, 23.892], [2.079, 3.157, 23.835], [5.591, 9.772, 22.364], [0.367, 8.213, 19.726], [9.087, 0.712, 23.894], [3.84, 0.386, 22.074], [5.595, 8.408, 23.844], [3.866, 2.871, 19.863], [4.053, 5.408, 14.838], [5.59, 4.521, 22.377], [5.303, 3.827, 12.242], [9.097, 0.384, 18.588], [2.141, 4.264, 20.223], [5.645, 5.441, 18.179], [5.582, 0.712, 23.892], [5.591, 9.119, 20.156], [6.786, 6.944, 18.466], [7.334, 1.858, 23.476], [7.612, 1.662, 17.925], [9.086, 9.771, 22.367], [9.238, 7.118, 19.571], [9.093, 5.964, 23.898], [3.844, 3.108, 21.888], [2.228, 1.751, 19.393], [3.842, 5.634, 22.084], [2.092, 0.102, 18.088], [1.901, 9.758, 16.107], [4.026, 6.552, 18.731], [5.518, 1.818, 19.661], [9.078, 3.155, 23.852], [7.332, 3.105, 21.891], [2.089, 9.776, 22.361], [4.394, 3.309, 15.424], [0.337, 5.633, 22.083], [3.716, 8.247, 19.807], [2.738, 6.129, 16.112], [0.262, 3.131, 19.721], [1.014, 7.217, 17.814], [9.145, 1.768, 20.007], [9.139, 9.6, 20.285], [2.138, 5.664, 18.536], [5.511, 4.369, 20.135], [0.334, 8.357, 21.883], [7.343, 7.112, 23.475], [7.385, 2.948, 19.659], [7.344, 8.356, 21.886], [10.113, 7.853, 13.013], [10.207, 7.454, 15.38], [7.721, 9.477, 18.166], [4.47, 6.887, 13.512], [6.939, 2.032, 13.955], [2.593, 0.8, 14.327], [1.501, 6.17, 10.162], [3.479, 1.386, 16.96], [0.094, 1.807, 17.805], [0.516, 4.47, 18.242], [9.216, 6.007, 17.395], [0.249, 1.595, 15.095], [6.305, 2.37, 12.495], [7.274, 4.244, 18.139], [7.09, 3.221, 15.99], [7.306, 5.673, 11.401], [0.242, 2.733, 16.269], [5.661, 0.128, 17.96], [1.916, 3.371, 16.12]]}, "structure_after_r2SCAN": {"cell_angstrom": [10.5, 10.5, 29.0], "elements": "O O O O O O Si Si Si O O O Si O Si Si Si Si O O O O O Si O O O Si O O Si O O O Si O O O Si O O Si O O O O O Si Si O Si O O O O O Si O O Si O Si O Si Si Si O O Si O O O O Hf Hf O Hf Hf O O Hf O O O Hf O O O O O O O Hf O Hf O O O O O Hf Hf O O O Hf Hf Hf O Hf O Hf O O O Hf O Hf O O O O O Hf O O O O O Hf O O Hf O Hf O O O Hf O O Hf Hf O Sr O O O O Sr O O O O Sr O V O Sr Sr V Sr O", "tags": "1100110000001101000110000111010110110110110000010000101110000101010101111222211212222121212221212122212221121111211212122121111222121111111122121111111111111111111", "positions_angstrom": [[0.666, 3.854, 10.498], [6.81, 1.528, 10.943], [2.245, 6.961, 5.887], [9.739, 0.756, 5.1], [0.91, 1.271, 11.067], [7.345, 9.822, 9.738], [4.377, 3.445, 6.668], [8.325, 4.834, 6.448], [2.793, 5.748, 6.815], [3.972, 4.904, 6.036], [1.731, 2.239, 8.738], [9.006, 8.667, 5.428], [5.134, 10.406, 11.893], [6.563, 9.744, 12.251], [6.05, 4.673, 8.676], [7.811, 9.412, 11.25], [5.438, 9.182, 6.504], [8.047, 7.608, 6.225], [8.058, 1.578, 6.871], [2.955, 2.739, 11.28], [3.59, 7.625, 10.755], [2.16, 9.079, 7.637], [0.265, 2.458, 6.677], [9.608, 6.411, 8.459], [4.755, 3.789, 8.228], [7.202, 3.644, 9.407], [3.222, 4.788, 13.024], [10.111, 0.498, 10.442], [3.973, 8.956, 5.829], [10.327, 5.661, 12.352], [6.451, 1.424, 6.748], [4.958, 1.337, 12.63], [4.319, 4.303, 17.341], [10.213, 9.863, 7.307], [0.304, 5.385, 10.891], [9.192, 1.707, 9.78], [1.187, 9.284, 5.23], [5.91, 5.951, 9.555], [3.777, 4.128, 11.694], [9.506, 5.06, 7.561], [9.498, 5.877, 9.965], [4.016, 3.292, 16.048], [5.422, 9.258, 8.147], [1.712, 4.614, 7.287], [3.032, 2.526, 6.554], [6.487, 8.022, 6.098], [5.645, 2.652, 6.036], [3.082, 6.397, 9.79], [9.346, 2.083, 6.01], [3.34, 6.514, 8.127], [2.411, 8.58, 6.101], [6.914, 4.845, 7.295], [8.276, 7.936, 11.514], [8.411, 7.38, 7.834], [0.307, 9.702, 9.68], [9.182, 10.323, 11.593], [1.612, 2.57, 10.341], [0.404, 7.352, 8.23], [8.251, 6.157, 5.511], [1.647, 2.975, 7.309], [6.047, 0.08, 5.945], [3.689, 7.909, 12.372], [5.942, 1.275, 8.281], [7.922, 2.584, 10.347], [10.173, 9.781, 5.686], [5.922, 10.388, 9.151], [8.738, 3.546, 5.527], [4.814, 10.47, 10.321], [0.667, 8.96, 8.251], [8.033, 3.342, 11.813], [2.376, 7.769, 13.311], [3.952, 9.527, 12.557], [4.231, 9.749, 17.48], [2.707, 5.018, 21.707], [9.704, 5.011, 21.713], [0.955, 0.876, 21.416], [0.96, 7.601, 22.809], [8.127, 8.751, 19.085], [2.73, 10.045, 19.515], [7.958, 6.126, 21.428], [1.914, 8.227, 15.372], [7.958, 0.877, 21.422], [6.209, 6.457, 23.24], [0.939, 3.598, 21.224], [4.456, 2.348, 22.808], [10.064, 4.42, 15.436], [2.705, 1.208, 23.226], [2.586, 7.46, 19.485], [6.204, 3.646, 23.193], [0.873, 10.2, 17.683], [2.715, 8.901, 23.172], [4.474, 8.85, 21.22], [0.951, 2.349, 22.808], [3.621, 4.98, 10.347], [4.465, 7.603, 22.808], [9.72, 4.696, 19.553], [9.711, 8.898, 23.186], [6.134, 5.911, 15.552], [2.711, 6.461, 23.232], [2.698, 3.648, 23.174], [6.21, 10.263, 21.704], [0.95, 8.681, 19.113], [9.707, 1.203, 23.233], [4.459, 0.877, 21.414], [6.215, 8.899, 23.183], [4.475, 3.302, 19.218], [4.43, 5.724, 14.456], [6.21, 5.012, 21.716], [5.398, 3.902, 12.027], [9.691, 0.854, 17.935], [2.752, 4.727, 19.578], [6.241, 5.895, 17.576], [6.201, 1.203, 23.231], [6.198, 9.608, 19.489], [7.397, 7.389, 17.851], [7.954, 2.349, 22.815], [8.217, 2.14, 17.269], [9.706, 10.262, 21.706], [9.812, 7.603, 19.049], [9.713, 6.456, 23.237], [4.464, 3.598, 21.227], [2.819, 2.2, 18.775], [4.462, 6.125, 21.423], [2.713, 0.518, 17.507], [2.37, 10.167, 15.501], [4.64, 6.966, 18.171], [6.121, 2.26, 18.97], [9.697, 3.646, 23.191], [7.952, 3.596, 21.23], [2.708, 10.267, 21.7], [5.02, 3.714, 14.875], [0.956, 6.124, 21.422], [4.334, 8.696, 19.161], [3.206, 6.527, 15.766], [0.866, 3.581, 19.07], [1.483, 7.638, 17.3], [9.728, 2.231, 19.377], [9.722, 10.098, 19.631], [2.737, 6.12, 17.934], [6.125, 4.81, 19.484], [0.954, 8.848, 21.223], [7.962, 7.603, 22.815], [7.981, 3.393, 19.004], [7.964, 8.847, 21.225], [10.445, 7.97, 12.617], [10.593, 7.96, 14.962], [8.343, 9.93, 17.492], [4.92, 7.03, 12.988], [7.094, 2.017, 13.87], [2.672, 1.277, 13.74], [1.508, 6.33, 10.292], [4.12, 1.735, 16.404], [0.656, 2.303, 17.201], [1.184, 4.855, 17.538], [9.739, 6.442, 16.932], [0.514, 2.139, 14.552], [6.432, 2.463, 12.456], [7.871, 4.707, 17.495], [7.765, 3.73, 15.364], [7.28, 5.83, 11.414], [0.76, 3.282, 15.703], [6.274, 0.554, 17.189], [2.532, 3.58, 15.441]]}, "run_times": ["melt and quench of 2 cells with the learned potential PET-MAD, 64 runs (163 atoms): 2,560 to 5,248 s each on 4 vCPUs (AMD EPYC, Intel Xeon).", "r²SCAN relaxation, 128 runs (163 atoms): 107 to 1,574 s each on 16 vCPUs (AMD EPYC, Intel Xeon).", "HSE06 single point, 4 runs (163 atoms): 439 to 1,027 s each on 16 vCPUs (AMD EPYC, Intel Xeon)."]}